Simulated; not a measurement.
{"formula": "SrPd5Sn3", "space_group": "Cmcm", "property": "orbital make-up of the electronic states", "method": {"name": "r²SCAN, with Löwdin's projections of the states", "program": "our DFT code", "known_error": "In our tests on 61 crystals, our DFT code and VASP agreed within 0.05 eV on a centre and 1 point on a share nine times in ten, but another choice of orbitals often changes a share by 10 to 60% of itself, and typically moves a centre by 0.1 eV, or by 0.3 for an early metal's d and 0.7 for a metal's p."}, "notes": ["Our DFT code projects the states on free atoms' orbitals, made orthogonal by Löwdin's method, and our own script averages over energy, so counts and shares are approximate.", "A shell's centre is the mean energy of the middle 80% of its filled states, over all its element's atoms, and its marks are the means around their 10% and 90% points. Its count includes its share of the bonds, so a formally empty shell has one too.", "Energies are from the Fermi level, and states are counted down to −12 eV, or −17 for Sn 5s and Sn 5p. A shell may have gaps between its marks, so its centre is a mean and needn't be a level. Weight in a distant band can pull a mark far out, and the centre too.", "Densities of states are of both spins, and are converged to about 5%, except beside narrow peaks and in dips. Those at the Fermi level are averaged over about 0.1 eV, so beside a steep edge they take in its tail.", "The rest of the states lies in shells that aren't named, such as most elements' outer s, or in no orbital, as between the atoms. Most metals' empty p shells aren't projected on, so their neighbours' counts and shares take in part of that weight.", "The empty d shell of Sr is projected on for the shares, and not for the counts.", "The d shell of Sr is wide enough to take in part of the neighbours' states, so its weight at the Fermi level can be too high.", "These states are calculated without spin–orbit coupling, which would split Sn 5p."], "structure": {"cell": {"a": 4.146, "b": 13.761, "c": 13.379}, "sites": [["Sr", "4c", 0, 0.1631, 0.25], ["Pd", "4a", 0, 0, 0], ["Pd", "8f", 0, 0.1927, 0.5713], ["Pd", "8f", 0, 0.4558, 0.1438], ["Sn", "4c", 0, 0.8935, 0.25], ["Sn", "8f", 0, 0.3772, 0.5406]], "relaxed_in": "r²SCAN", "starting_structure": "a calculated one from the Alexandria database"}, "values": {"filled_shells": {"Pd 4d": {"electrons_per_atom": 9.4, "centre_eV": -3.12, "lower_mark_eV": -4.7, "upper_mark_eV": -1.7}, "Sn 5s": {"electrons_per_atom": 1.5, "centre_eV": -7.76, "lower_mark_eV": -9.3, "upper_mark_eV": -2.1}, "Sn 5p": {"electrons_per_atom": 2.8, "centre_eV": -3.15, "lower_mark_eV": -5.2, "upper_mark_eV": -0.5}}, "states_at_the_fermi_level_per_eV_per_atom": 0.44, "mean_states_per_eV_per_atom_in_ranges_from_the_fermi_level": {"−1.5 to 0 eV": 0.47, "−0.3 to 0 eV": 0.41, "0 to 0.3 eV": 0.44, "0 to 1.5 eV": 0.38}, "shares_at_the_fermi_level_percent": {"Sn 5p": 43, "Pd 4d": 32, "Sr 4d": 11, "Sn 5s": 5, "the rest": 10}, "states_at_the_fermi_level_per_eV_per_atom_of_its_element": {"Sr 4d": 0.42, "Pd 4d": 0.25, "Sn 5s": 0.062, "Sn 5p": 0.57}}, "ground_state": {"method": "r²SCAN", "program": "our DFT code", "energy_above_hull_meV_per_atom": 40, "magnetic_order": "none"}, "notes_on_the_results": {"notes": ["Within 1.5 eV of the Fermi level the density of states, per eV and atom and averaged over about 0.1 eV, is highest (0.76) at the lower end of that range. Within 1.5 eV of the Fermi level it is lowest (0.29) at +1.45 eV."]}, "run_times": {"this_property": ["Our DFT code, r²SCAN single point with density of states, 2 runs (18 atoms, 243 k-points, 1,445-point k-mesh for the density of states): 2.2 to 2.3 min each on 16 vCPUs (Intel Xeon).", "Of these, the runs added for the analysis of the shells (methods run: r²SCAN) used 36 vCPU-minutes.", "Of these, the runs added for the analysis of the Fermi level (methods run: r²SCAN) used 37 vCPU-minutes.", "A calculation may also rest on runs that weren't added for it."]}}